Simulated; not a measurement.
{"formula": "VCrMnRu", "space_group": "F-43m", "property": "Mössbauer parameters", "of": {"nucleus": "99Ru"}, "method": {"name": "r²SCAN", "program": "dft", "known_error": "In our tests its isomer shifts missed 11 measured ones by 0.06 mm/s on average, of a range of 1.9."}, "notes": ["The parameters are for atoms at rest. Velocities are for the γ ray of 89.4 keV.", "The hyperfine field rests on the calculated magnetic order, leaves out its orbital and dipolar parts, which can be as large, and isn't given as a value. In our tests on two oxides, with parallel spins, it was 0.9 and 2.9 times the measured one.", "The isomer shift is against Ru metal, from the density at the nucleus by a straight line that is fitted to the measured shifts of 11 sites. Four of those are complex ions, which we calculated in salts of our own choice.", "The remaining notes are on the crystal's structure and ground state.", "r²SCAN puts the magnetic metals Cr, Fe and Co too low in energy beside many of their compounds, so one that has been made can seem unstable, most of all where that element is among its competing phases.", "r²SCAN can give a metal moments that are too large, or that the real one lacks, and can choose the wrong order."], "values": {"sites": {"Ru": {"isomer_shift_mm_per_s": 0.02, "quadrupole_coupling_mm_per_s": 0, "contact_hyperfine_field_T": null}}}, "structure": {"cell": {"a": 5.996}, "sites": [["V", "4a", 0, 0, 0], ["Cr", "4c", 0.25, 0.25, 0.25], ["Mn", "4b", 0.5, 0.5, 0.5], ["Ru", "4d", 0.75, 0.75, 0.75]], "relaxed_in": "r²SCAN", "starting_structure": "a calculated one from the Alexandria database"}, "ground_state": {"method": "r²SCAN", "program": "dft", "energy_above_hull_meV_per_atom": 10, "magnetic_order": "ferrimagnetic"}, "notes_on_the_results": {"notes": ["At Ru the calculation gives a contact hyperfine field of −9.4 T, counted as positive along the crystal's net spin moment.", "By Löwdin's projections, Ru's d orbitals hold 7.47 electrons. These counts move charge from anions to cations, so they compare only between sites with like neighbours, and to about 0.03 electron."]}, "run_times": {"this_property": ["r²SCAN single point with electric field gradients (4 atoms, 26×26×26 k-mesh, spin-polarised): 65 s on 16 vCPUs (Intel Xeon).", "r²SCAN single point with electric field gradients (4 atoms, 19×19×19 k-mesh, spin-polarised): 2.0 min on 4 vCPUs (Intel Xeon).", "r²SCAN single point (4 atoms, 16×16×16 k-mesh, spin-polarised): 1.7 min on 4 vCPUs (Intel Xeon).", "Together these used 32 vCPU-minutes."]}}